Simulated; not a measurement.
{"material": "amorphous La₇₁Si₂₉ oxide", "family": "amorphous high-κ oxides", "design": {"base": "La", "second": "Si", "second_percent": 29, "third": null, "third_percent": 0, "fourth": null, "fourth_percent": 0, "nitrogen": 0}, "nominal_atomic_percent": {"La": 26.84, "O": 62.19, "Si": 10.96}, "method": "One cell of this glass, which learned potentials quenched from the melt and DFT then relaxed. One cell's values scatter about the glass's. Springs kept the hot anions from pairing. So fast a quench leaves more disorder than a real glass has, and the composition may really crystallise or unmix. VASP then calculated the cells in r²SCAN+rVV10 at one k-point, without spin. A cell counts as relaxed if no force is over 0.15 eV/Å. A learned potential proposes how the ions follow a strain or a field, and directions in which it slides are pinned. That can leave one cell's modulus a fifth too high. The moduli are Voigt's averages, an upper bound. Neighbours are counted within 1.32 times the cation's usual distance to its three nearest anions, and their means are over the cations. The mean bond length averages each kind of bond's median. The formation energy is from the elements' crystals and molecules, whose runs had their own cutoff and k-meshes, with no correction. The electrons' responses are plain r²SCAN's. The spectrum is of independent electrons on a finer mesh, with the empty bands raised by HSE06's shift. Tauc's line is fitted where α is 30,000 to 200,000 per cm, and no gap is given where it ends well below the cells' lowest transitions. The index is at 633 nm, from ε∞ in a finite field, with that spectrum's dispersion.", "check_against_measurements": {"summary": "Against measurements on dense films and bulk glasses of oxides and oxynitrides, this method's mean error, and its root-mean-square error in a change, were: density 1% low and 5% (45 cases); Young's modulus 18% low and 21% (29 cases); index 1% high and 3% (34 cases); dielectric constant κ 3% low and 37% (76 cases); Tauc gap 13% low and 23% (31 cases, and 1 with no value). Over amorphous materials of all sorts, they were 1% high and 2% for 50 bond lengths, and 1% high and 13% for 53 coordination numbers. No formation energy or thermal conductivity was compared.", "properties": {"density": {"bar": "met", "least_change_taken_as_resolved": "12%"}, "Young's modulus": {"bar": "missed, with an error in a change of 21% (23% among films), against a bar of 11% and 64% for predicting no change", "least_change_taken_as_resolved": "26%"}, "refractive index": {"bar": "missed, with an error in a change of 4.1% among films, against a bar of 3.5% and 19% for predicting no change", "least_change_taken_as_resolved": "7%"}, "dielectric constant κ": {"bar": "missed, with an error in a change of 37% (45% among films), against a bar of 15% and 90% for predicting no change", "least_change_taken_as_resolved": "57%"}, "Tauc gap": {"bar": "missed, with an error in a change of 23%, against a bar of 9% and 39% for predicting no change", "least_change_taken_as_resolved": "26%"}, "mean bond length": {"bar": "missed, with an error in a change of 2.7% among films, against a bar of 2% and 22% for predicting no change", "least_change_taken_as_resolved": "4%"}, "mean coordination number": {"bar": "missed, with an error in a change of 13% (15% among films), against a bar of 10% and 69% for predicting no change", "least_change_taken_as_resolved": "17%"}}}, "known_limit": "In the comparison with measurements, five of nine films with much La or Zr had a calculated κ of 1.6 to 1.8 times the measured one, though two of LaLuO₃ had a third too little. So a rise in κ that comes from adding either may not be real.", "atoms_in_the_cell": {"La": 26, "O": 61, "Si": 11}, "density_g_per_cm3": 5.417, "youngs_modulus_gpa": 81.909, "mean_coordination": 6.135, "mean_bond_length_angstrom": 2.332, "formation_energy_ev_per_atom": -3.552, "bulk_modulus_gpa": 85.35, "shear_modulus_gpa": 30.562, "failures": [], "structure_from_the_learned_potential": {"cubic_cell_side_angstrom": 11.458, "positions_angstrom": {"La": [[2.565, 2.019, 5.441], [11.064, 1.973, 10.802], [2.875, 1.984, 9.431], [1.444, 5.359, 0.444], [0.082, 10.549, 3.912], [8.192, 11.391, 9.306], [5.169, 9.373, 8.0], [10.691, 2.826, 3.167], [0.075, 8.058, 9.508], [8.241, 5.492, 1.77], [5.233, 4.395, 11.092], [6.059, 2.347, 7.753], [8.181, 0.111, 5.691], [10.137, 2.806, 6.857], [11.241, 6.164, 4.832], [5.924, 2.987, 3.663], [7.601, 8.361, 3.891], [2.242, 10.261, 0.512], [4.653, 6.672, 2.553], [4.772, 10.743, 3.067], [8.233, 0.135, 2.141], [8.093, 5.554, 9.012], [6.899, 8.612, 0.067], [2.785, 8.526, 5.153], [4.536, 5.419, 6.953], [2.511, 2.172, 1.742]], "O": [[3.856, 2.869, 7.339], [6.685, 0.705, 3.974], [8.164, 8.98, 6.249], [3.916, 7.658, 7.018], [10.874, 7.077, 0.168], [7.544, 8.955, 8.844], [2.875, 4.674, 2.429], [10.684, 0.188, 1.418], [9.537, 7.483, 2.548], [7.64, 3.865, 11.036], [0.874, 5.894, 9.483], [11.286, 9.198, 1.685], [6.402, 1.781, 0.871], [9.131, 10.372, 3.826], [0.359, 4.723, 7.081], [10.685, 0.693, 8.747], [6.771, 6.264, 6.84], [9.011, 9.957, 0.228], [0.931, 10.05, 7.881], [2.281, 8.186, 10.653], [3.278, 10.841, 8.984], [4.217, 0.402, 0.753], [0.043, 10.112, 10.773], [6.333, 10.998, 10.79], [1.732, 0.968, 7.462], [5.795, 4.545, 8.803], [4.241, 8.686, 0.897], [9.316, 1.991, 4.86], [10.73, 11.429, 6.182], [8.486, 2.837, 1.883], [5.25, 1.83, 10.059], [6.432, 11.363, 7.564], [9.563, 7.344, 8.113], [4.997, 8.552, 4.06], [5.889, 4.601, 1.952], [7.393, 5.852, 4.272], [8.682, 1.421, 11.123], [2.43, 10.225, 2.873], [1.238, 3.999, 4.432], [7.704, 6.529, 10.989], [3.889, 4.119, 4.797], [6.484, 3.893, 5.845], [9.84, 9.857, 8.115], [6.765, 9.935, 2.166], [3.206, 10.556, 6.367], [2.573, 6.299, 4.546], [10.143, 4.262, 9.101], [4.952, 8.002, 9.943], [0.989, 3.301, 9.3], [3.156, 3.477, 11.319], [8.951, 4.844, 6.334], [10.064, 4.919, 3.401], [0.458, 8.462, 4.957], [1.035, 1.318, 3.747], [8.33, 1.791, 7.742], [0.401, 3.352, 1.069], [1.645, 1.007, 11.292], [0.685, 6.728, 2.385], [3.797, 6.259, 0.176], [6.721, 7.257, 1.997], [4.016, 1.615, 3.569]], "Si": [[10.93, 7.558, 1.728], [7.487, 5.236, 5.774], [2.605, 4.773, 4.022], [10.548, 10.237, 0.601], [0.245, 4.626, 8.692], [11.01, 10.98, 7.685], [5.49, 0.803, 11.3], [2.339, 10.946, 7.675], [8.7, 8.65, 7.724], [3.804, 7.783, 11.048], [7.833, 2.553, 0.431]]}}, "structure_relaxed_by_dft": {"cubic_cell_side_angstrom": 11.45, "positions_angstrom": {"La": [[2.569, 2.026, 5.439], [11.065, 1.94, 10.801], [2.881, 1.988, 9.431], [1.439, 5.324, 0.426], [0.061, 10.535, 3.931], [8.176, 11.398, 9.309], [5.158, 9.399, 8.0], [10.679, 2.804, 3.156], [0.029, 8.063, 9.539], [8.252, 5.507, 1.742], [5.242, 4.392, 11.081], [6.046, 2.336, 7.736], [8.168, 0.106, 5.69], [10.163, 2.758, 6.857], [11.213, 6.15, 4.785], [5.954, 3.005, 3.639], [7.589, 8.355, 3.892], [2.215, 10.241, 0.536], [4.653, 6.664, 2.537], [4.759, 10.749, 3.079], [8.209, 0.132, 2.153], [8.1, 5.512, 9.009], [6.868, 8.61, 0.051], [2.782, 8.523, 5.127], [4.593, 5.434, 6.922], [2.515, 2.162, 1.744]], "O": [[3.849, 2.878, 7.337], [6.674, 0.704, 3.992], [8.133, 8.961, 6.255], [3.962, 7.658, 6.974], [10.804, 7.05, 0.192], [7.511, 8.972, 8.859], [2.876, 4.662, 2.406], [10.661, 0.199, 1.45], [9.562, 7.483, 2.62], [7.653, 3.866, 11.043], [0.843, 5.918, 9.461], [11.276, 9.195, 1.683], [6.383, 1.78, 0.882], [9.1, 10.349, 3.835], [0.39, 4.626, 7.087], [10.661, 0.71, 8.739], [6.849, 6.222, 6.827], [8.98, 9.949, 0.25], [0.92, 10.053, 7.891], [2.244, 8.195, 10.65], [3.289, 10.858, 8.945], [4.203, 0.386, 0.751], [0.009, 10.145, 10.763], [6.325, 10.988, 10.768], [1.7, 1.006, 7.463], [5.799, 4.549, 8.801], [4.213, 8.665, 0.912], [9.323, 1.962, 4.848], [10.714, 11.412, 6.182], [8.449, 2.828, 1.923], [5.257, 1.831, 10.043], [6.433, 11.367, 7.536], [9.53, 7.34, 8.142], [4.994, 8.547, 4.056], [5.884, 4.602, 1.937], [7.388, 5.825, 4.235], [8.676, 1.409, 11.14], [2.417, 10.227, 2.88], [1.259, 3.989, 4.421], [7.67, 6.52, 10.958], [3.933, 4.156, 4.776], [6.562, 3.848, 5.828], [9.799, 9.865, 8.128], [6.729, 9.943, 2.151], [3.15, 10.587, 6.314], [2.589, 6.311, 4.507], [10.137, 4.218, 9.089], [4.918, 8.028, 9.927], [1.017, 3.338, 9.402], [3.178, 3.451, 11.335], [9.055, 4.853, 6.227], [10.084, 4.918, 3.308], [0.456, 8.438, 4.95], [1.026, 1.301, 3.788], [8.319, 1.815, 7.758], [0.399, 3.324, 1.074], [1.658, 0.989, 11.281], [0.729, 6.736, 2.364], [3.778, 6.246, 0.151], [6.726, 7.256, 1.986], [4.021, 1.634, 3.564]], "Si": [[10.931, 7.55, 1.743], [7.552, 5.207, 5.736], [2.62, 4.775, 4.004], [10.519, 10.243, 0.616], [0.249, 4.611, 8.701], [10.985, 10.968, 7.694], [5.477, 0.799, 11.291], [2.316, 10.966, 7.656], [8.665, 8.646, 7.74], [3.773, 7.782, 11.034], [7.826, 2.549, 0.451]]}}, "run_times": ["melt and quench on the learned potential PET-MAD-S 1.6 (with VASP's single points, to correct its pressure), 6 runs (98 to 103 atoms): 5,985 to 9,061 s each on 4 vCPUs (AMD EPYC, Intel Xeon).", "r²SCAN+rVV10 relaxation in VASP, 6 runs (98 to 103 atoms): 505 to 1,500 s each on 16 vCPUs (AMD EPYC, Intel Xeon).", "r²SCAN response to a field in VASP, 4 runs (98 to 103 atoms): 2,466 to 3,856 s each on 16 vCPUs (AMD EPYC, Intel Xeon).", "r²SCAN+rVV10 force constants in VASP, 4 runs (98 to 103 atoms): 580 to 3,560 s each on 16 vCPUs (AMD EPYC, Intel Xeon).", "r²SCAN+rVV10 elastic constants in VASP, 6 runs (98 to 103 atoms): 1,673 to 3,250 s each on 16 vCPUs (AMD EPYC, Intel Xeon).", "HSE06 levels in VASP, 4 runs (98 to 103 atoms): 325 to 555 s each on 16 vCPUs (AMD EPYC, Intel Xeon).", "r²SCAN optical spectrum in VASP, 4 runs (98 to 103 atoms): 952 to 1,930 s each on 16 vCPUs (AMD EPYC)."]}